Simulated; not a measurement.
{"formula": "Y2NiPtO6", "space_group": "P2_1/c", "property": "band gap", "method": {"name": "HSE06, without phonons or spin–orbit coupling, but for the values that name the coupling", "program": "dft", "known_error": "In our tests on 44 magnetic insulators of 3d metals, HSE06 missed the measured gap, mostly an edge of absorption, by 0.7 eV on average, and was usually too wide."}, "notes": ["The least direct gap is taken within one spin.", "Excitations within a partly filled d shell can absorb light far below this gap.", "That is with the moments along c, and is only an estimate, since a magnet's band edges may be other states in the two methods.", "Coordinates of k are in the reciprocal axes of the conventional cell.", "The remaining notes are on the crystal's structure and ground state.", "r²SCAN+U can choose the wrong magnetic order, or give one to a crystal that really has none."], "structure": {"cell": {"a": 5.278, "b": 5.7, "c": 9.252, "beta": 124.73}, "sites": [["Y", "4e", 0.2736, 0.078, 0.7495], ["Ni", "2a", 0, 0, 0], ["Pt", "2d", 0.5, 0, 0.5], ["O", "4e", 0.1276, 0.047, 0.2513], ["O", "4e", 0.2456, 0.6907, 0.0594], ["O", "4e", 0.3799, 0.1956, 0.0607]], "relaxed_in": "r²SCAN+U (U = 2.4 eV on Ni)", "starting_structure": "a calculated one from the Alexandria database"}, "values": {"band_gap_eV": 3.49, "gap_type": "between opposite spins", "valence_top_at": "Γ", "conduction_bottom_at": "Γ", "least_direct_gap_eV": 3.65, "least_direct_gap_at": "zone-boundary point k = (0.5, 0.5, −0.5)", "band_gap_with_spin_orbit_eV": 3.47, "sizes_of_the_largest_moments_within_atomic_spheres_μB": {"Ni": 1.69}}, "ground_state": {"method": "r²SCAN+U", "program": "dft", "energy_above_hull_meV_per_atom": 23, "band_gap_eV": 2.2, "band_gap_with_spin_orbit_eV": 2.18, "magnetic_order": "ferromagnetic"}, "notes_on_the_results": {"notes": ["The valence top is in the majority spin, and the conduction bottom in the other.", "The gap with spin–orbit coupling is HSE06's, less the 0.02 eV that the coupling takes from the gap in r²SCAN+U on this structure."]}, "run_times": {"this_property": ["HSE06 single point with band energies (20 atoms, 36 k-points, bands at 8 k-points, spin-polarised): 68 s on 16 vCPUs (AMD EPYC)."]}}